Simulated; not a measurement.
{"formula": "Pt3B", "space_group": "P6_322", "property": "orbital make-up of the electronic states", "method": {"name": "r²SCAN, with Löwdin's projections of the states", "program": "our DFT code", "known_error": "In our tests on 61 crystals, our DFT code and VASP agreed within 0.05 eV on a centre and 1 point on a share nine times in ten, but another choice of orbitals often changes a share by 10 to 60% of itself, and typically moves a centre by 0.1 eV, or by 0.3 for an early metal's d and 0.7 for a metal's p."}, "notes": ["Our DFT code projects the states on free atoms' orbitals, made orthogonal by Löwdin's method, and our own script averages over energy, so counts and shares are approximate.", "A shell's centre is the mean energy of the middle 80% of its filled states, over all its element's atoms, and its marks are the means around their 10% and 90% points. Its count includes its share of the bonds, so a formally empty shell has one too.", "Energies are from the Fermi level, and states are counted down to −12 eV, or −17 for B 2p. A shell may have gaps between its marks, so its centre is a mean and needn't be a level. Weight in a distant band can pull a mark far out, and the centre too.", "Densities of states are of both spins, and are converged to about 5%, except beside narrow peaks and in dips. Those at the Fermi level are averaged over about 0.1 eV, so beside a steep edge they take in its tail.", "The rest of the states lies in shells that aren't named, such as most elements' outer s, or in no orbital, as between the atoms. Most metals' empty p shells aren't projected on, so their neighbours' counts and shares take in part of that weight.", "These states are calculated without spin–orbit coupling, which would split Pt 5d."], "values": {"filled_shells": {"Pt 5d": {"electrons_per_atom": 8.9, "centre_eV": -3.47, "lower_mark_eV": -6.4, "upper_mark_eV": -1.0}, "B 2p": {"electrons_per_atom": 2.5, "centre_eV": -5.76, "lower_mark_eV": -7.7, "upper_mark_eV": -2.1}}, "states_at_the_fermi_level_per_eV_per_atom": 0.32, "mean_states_per_eV_per_atom_in_ranges_from_the_fermi_level": {"−1.5 to 0 eV": 0.89, "−0.3 to 0 eV": 0.36, "0 to 0.3 eV": 0.35, "0 to 1.5 eV": 0.35}, "shares_at_the_fermi_level_percent": {"Pt 5d": 70, "B 2p": 11, "the rest": 19}, "states_at_the_fermi_level_per_eV_per_atom_of_its_element": {"Pt 5d": 0.3, "B 2p": 0.14}}, "structure": {"cell": {"a": 5.078, "c": 4.889}, "sites": [["Pt", "6g", 0.3177, 0, 0], ["B", "2c", "1/3", "2/3", 0.25]], "relaxed_in": "r²SCAN", "starting_structure": "a calculated one from the Alexandria database"}, "ground_state": {"method": "r²SCAN", "program": "our DFT code", "energy_above_hull_meV_per_atom": 51, "magnetic_order": "none"}, "notes_on_the_results": {"notes": ["Within 1.5 eV of the Fermi level the density of states, per eV and atom and averaged over about 0.1 eV, is highest (1.35) at −1.00 eV. Within 1.5 eV of the Fermi level it is lowest (0.27) at the upper end of that range.", "The remaining notes are on the crystal's structure and ground state.", "The crystal lies 51 meV per atom above another structure of this formula, one built by analogy with a form of Be₃B, in space group P222_1."]}, "run_times": {"this_property": ["Our DFT code, r²SCAN single point with density of states (8 atoms, 448 k-points, 3,150-point k-mesh for the density of states): 56 s on 4 vCPUs (AMD EPYC)."]}}